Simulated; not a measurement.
{"formula": "Cs3HgCl5", "space_group": "Pnma", "property": "surface energy and band edges", "of": {"face": "(0 1 1)", "termination": "Cl, with Cl at 0.16 Å and Hg at 1.48 Å beneath it as cut"}, "method": {"name": "r²SCAN+rVV10 on a slab, with HSE06 for the band edges that are marked so", "program": "dft", "known_error": "In our tests on ten faces, ionisation energies were on average 0.4 eV off in HSE06 and 0.8 in r²SCAN, and up to 1.1 and 1.7 too low (MgO), and seven faces' affinities 0.3 and 0.4 eV off on average, and up to 0.9 and 1.2; the surface energy is untested."}, "notes": ["The cut isn't flat, but goes round some atoms.", "The cut breaks 18.8 Cs–Cl (3.32 to 3.97 Å) bonds per nm², for the two new faces together.", "The slab is bare and stoichiometric. A learned potential (PET-OMat) chose its cut and starting positions, from which r²SCAN+rVV10 relaxed it, with its middle held. A reconstruction may have been missed.", "The values leave out spin–orbit coupling.", "The remaining notes are on the crystal's structure and ground state.", "The gap of a halide in r²SCAN+rVV10 is typically 25 to 35% too narrow, by our tests."], "values": {"surface_energy_J_per_m2": 0.21, "ionisation_energy_eV": 7.09, "electron_affinity_eV": 3.75, "ionisation_energy_hse06_eV": 7.65, "electron_affinity_hse06_eV": 3.39, "gap_at_face_eV": 3.34, "tensile_surface_stress_averaged_over_directions_N_per_m": 0.1, "outer_atoms_move_out_from_slab_middle_A": {"Cl": -0.48}}, "structure": {"cell": {"a": 8.689, "b": 10.808, "c": 13.346}, "sites": [["Cs", "4c", 0.0844, 0.25, 0.0504], ["Cs", "8d", 0.0849, 0.0203, 0.3343], ["Hg", "4c", 0.2126, 0.25, 0.6174], ["Cl", "4c", 0.1122, 0.25, 0.7932], ["Cl", "4c", 0.3296, 0.25, 0.2609], ["Cl", "4c", 0.4644, 0.25, 0.9896], ["Cl", "8d", 0.1875, 0.5452, 0.0697]], "relaxed_in": "r²SCAN+rVV10", "starting_structure": "a calculated one from the Materials Project", "slab": {"atoms": 108, "thickness_A": 25.2, "surface_cell": {"a": 8.69, "b": 17.17, "gamma": 90.0}}}, "ground_state": {"method": "r²SCAN+rVV10", "program": "dft", "energy_above_hull_meV_per_atom": 8, "magnetic_order": "none"}, "notes_on_the_results": {"notes": ["Another cut of this face gives 0.27 J/m²."]}, "run_times": {"this_property": ["The learned potential PET-OMat, first guess at the structure, which DFT may not use (36 atoms): 16 s on 4 vCPUs (AMD EPYC).", "The learned potential PET-OMat, screening and relaxations of candidate slabs, 4 runs: from 64 s (at most 128 atoms, 1 face) to 13 min (at most 128 atoms, 13 faces) on 16 vCPUs, summing to 20 min.", "r²SCAN+rVV10 relaxation in a fixed cell, 10 runs (cell with vacuum): from 36 s to 2.5 min (both of those: 72 atoms, 4 k-points, 6 steps) on 16 vCPUs, summing to 13 min.", "r²SCAN+rVV10 single point, 17 runs: from 7 s (36 atoms, 18 k-points) to 2.9 min (108 atoms, 6 k-points, cell with vacuum) on 16 vCPUs, summing to 16 min.", "r²SCAN+rVV10 single point (36 atoms, 2 k-points, cell with vacuum): 51 s on 4 vCPUs (Intel Xeon).", "r²SCAN+rVV10 single point with band energies, 6 runs: from 11 s (36 atoms, 8 k-points, bands at 1 k-point) to 4.8 min (108 atoms, 6 k-points, bands at 14 k-points, cell with vacuum) on 16 vCPUs, summing to 14 min.", "HSE06 single point (36 atoms, 4 k-points): 23 s on 32 vCPUs (AMD EPYC).", "HSE06 single point, 5 runs (cell with vacuum): from 63 s (36 atoms, 2 k-points) to 3.6 min (72 atoms, 2 k-points) on 16 vCPUs, summing to 11 min.", "Together these used 20 vCPU-hours.", "These runs were for 5 cuts of its faces together."]}}